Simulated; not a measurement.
{"material": "amorphous Hf₅₈Ta₃₃Zr₉ oxide", "family": "optical oxide films and glasses", "design": {"base": "Hf", "second": "Ta", "second_percent": 33, "third": "Zr", "third_percent": 9, "fourth": null, "fourth_percent": 0}, "nominal_atomic_percent": {"Hf": 18.33, "O": 68.4, "Ta": 10.43, "Zr": 2.84}, "method": "The learned potential PET-MAD-S 1.6 cooled 6 melts of about 99 atoms (starting temperature 4200 to 4500 K) at 92 to 99 K/ps, with its pressure corrected to DFT's, to 45% of their starting temperature, and then to 300 K in a few ps. r²SCAN+rVV10 then relaxed each glass's atoms and volume at 0 K. Springs kept the hot anions from pairing. So fast a quench leaves more disorder than a real glass has, and the composition may really crystallise or unmix. VASP then calculated the cells in r²SCAN+rVV10 at one k-point, without spin. A cell counts as relaxed if no force is over 0.15 eV/Å. A learned potential proposes how the ions follow a strain or a field, and directions in which it slides are pinned. That can leave one cell's modulus a fifth too high. The moduli are Voigt's averages, an upper bound. Neighbours are counted within 1.32 times the cation's usual distance to its three nearest anions, and their means are over the cations. The mean bond length averages each kind of bond's median. The formation energy is from the elements' crystals and molecules, whose runs had their own cutoff and k-meshes, with no correction. The electrons' responses are plain r²SCAN's. The spectrum is of independent electrons on a finer mesh, with the empty bands raised by HSE06's shift. Tauc's line is fitted where α is 30,000 to 200,000 per cm, and no gap is given where it ends well below the cells' lowest transitions. The index is at 633 nm, from ε∞ in a finite field, with that spectrum's dispersion.", "check_against_measurements": {"summary": "Against measurements on dense films and bulk glasses of oxides and oxynitrides, this method's mean error, and its root-mean-square error in a change, were: density 1% low and 5% (45 cases); Young's modulus 18% low and 21% (29 cases); index 1% high and 3% (34 cases); dielectric constant κ 3% low and 37% (76 cases); Tauc gap 13% low and 23% (31 cases, and 1 with no value). Over amorphous materials of all sorts, they were 1% high and 2% for 50 bond lengths, and 1% high and 13% for 53 coordination numbers. No formation energy or thermal conductivity was compared.", "properties": {"density": {"bar": "met", "least_change_taken_as_resolved": "12%"}, "Young's modulus": {"bar": "missed, with an error in a change of 21% (23% among films), against a bar of 11% and 64% for predicting no change", "least_change_taken_as_resolved": "26%"}, "refractive index": {"bar": "missed, with an error in a change of 4.1% among films, against a bar of 3.5% and 19% for predicting no change", "least_change_taken_as_resolved": "7%"}, "dielectric constant κ": {"bar": "missed, with an error in a change of 37% (45% among films), against a bar of 15% and 90% for predicting no change", "least_change_taken_as_resolved": "57%"}, "Tauc gap": {"bar": "missed, with an error in a change of 23%, against a bar of 9% and 39% for predicting no change", "least_change_taken_as_resolved": "26%"}, "mean bond length": {"bar": "missed, with an error in a change of 2.7% among films, against a bar of 2% and 22% for predicting no change", "least_change_taken_as_resolved": "4%"}, "mean coordination number": {"bar": "missed, with an error in a change of 13% (15% among films), against a bar of 10% and 69% for predicting no change", "least_change_taken_as_resolved": "17%"}}}, "density_g_per_cm3": {"mean": 8.579, "standard_error": 0.102, "cells": 6}, "youngs_modulus_gpa": {"mean": 132.647, "standard_error": 4.586, "cells": 6}, "refractive_index": {"mean": 2.124, "standard_error": 0.013, "cells": 4}, "static_dielectric_constant": {"mean": 18.931, "standard_error": 0.427, "cells": 4}, "tauc_gap_ev": {"mean": 4.841, "standard_error": 0.045, "cells": 4}, "mean_coordination": {"mean": 6.266, "standard_error": 0.035, "cells": 6}, "mean_bond_length_angstrom": {"mean": 2.072, "standard_error": 0.003, "cells": 6}, "formation_energy_ev_per_atom": {"mean": -3.472, "standard_error": 0.005, "cells": 6}, "reuss_lower_bound_on_youngs_modulus_gpa": 115.847, "neighbours": {"Hf": {"O": {"number": 6.413, "median_distance_angstrom": 2.109}}, "O": {"Hf": {"number": 1.717, "median_distance_angstrom": 2.109}, "Ta": {"number": 0.899, "median_distance_angstrom": 1.98}, "Zr": {"number": 0.278, "median_distance_angstrom": 2.138}}, "Ta": {"O": {"number": 5.903, "median_distance_angstrom": 1.98}}, "Zr": {"O": {"number": 6.647, "median_distance_angstrom": 2.138}}}, "spectrum": {"note": "Near and below the gap it includes the defect states that so fast a quench leaves.", "photon_energy_ev": [3.8, 4.3, 4.8, 5.3, 5.8, 6.3, 6.8, 7.3, 7.8], "epsilon_2": [0.0, 0.001, 0.032, 0.314, 1.15, 2.637, 4.079, 4.926, 5.239]}, "notes_on_the_results": {"remarks": ["HSE06's highest filled and lowest empty levels at Γ, which may be a defect's, lie 5.03, 4.48, 4.66, 4.71 eV apart in the cells. It puts the six levels on each side of the gap 1.09 eV further apart, on average, than r²SCAN does.", "Tauc's line is fitted to the cells' mean r²SCAN spectrum of independent electrons, raised by that much, where α is 30,000 to 200,000 cm⁻¹. α first reaches 10,000 cm⁻¹ at 5.05 eV and 100,000 cm⁻¹ at 5.70 eV.", "The cells' own indices are 2.084, 2.145, 2.130, 2.135, and those cells' mean density is 8.610 g/cm³."]}, "run_times": ["melt and quench on the learned potential PET-MAD-S 1.6 (with VASP's single points, to correct its pressure), 6 runs (98 to 102 atoms): 7,319 to 11,178 s each on 4 vCPUs (AMD EPYC).", "r²SCAN+rVV10 relaxation in VASP, 6 runs (98 to 102 atoms): 327 to 1,118 s each on 16 vCPUs (AMD EPYC, Intel Xeon).", "r²SCAN response to a field in VASP, 4 runs (98 atoms): 1,099 to 2,452 s each on 16 vCPUs (AMD EPYC, Intel Xeon).", "r²SCAN+rVV10 force constants in VASP, 4 runs (98 atoms): 456 to 979 s each on 16 vCPUs (AMD EPYC, Intel Xeon).", "r²SCAN+rVV10 elastic constants in VASP, 6 runs (98 to 102 atoms): 777 to 2,250 s each on 16 vCPUs (AMD EPYC, Intel Xeon).", "HSE06 levels in VASP, 4 runs (98 atoms): 357 to 445 s each on 16 vCPUs (AMD EPYC).", "r²SCAN optical spectrum in VASP, 4 runs (98 atoms): 498 to 1,123 s each on 16 vCPUs (AMD EPYC, Intel Xeon)."]}